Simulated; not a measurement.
{"formula": "ScOF", "space_group": "P2_1/c", "property": "Seebeck coefficient against doping and temperature", "of": {"carriers": "electrons"}, "method": {"name": "Boltzmann equation at a constant relaxation time, on r²SCAN's bands with spin–orbit coupling", "program": "The DFT code and BoltzTraP2 26.3.1", "known_error": "In our only tests with gaps over 1 eV in r²SCAN, on three oxides and TiCoSb, whose gaps reach 2.2 eV, it fell short of all 14 measured coefficients, typically by a third."}, "notes": ["BoltzTraP2 interpolated the bands from 385 k-points that symmetry leaves distinct, and misses further points near the edges by about 1 meV.", "Each mass is that of one parabolic band with as many electrons and the same conductivity or Seebeck coefficient.", "The values without an axis are for grains of all orientations side by side. In so low a symmetry the axes are the conductivity's principal ones, which are found anew at each doping and temperature.", "While one sign of carrier conducts, the coefficient depends on how the relaxation time changes with energy, and not on its length. The second set of values has scattering in proportion to the density of states, which in doped crystals missed measurements by more, nearly always falling short, and sometimes had the wrong sign.", "Doping only moves the Fermi level in the static crystal's bands, which is crude at 10²¹ per cm³. Phonon drag and polarons are left out, and whether the crystal can be so doped or so heated isn't calculated.", "The remaining notes are on the crystal's structure and ground state.", "The gap in r²SCAN is typically 20 to 30% too narrow, by our tests."], "caution": "Some of these results are doubtful; see the notes after them.", "values": {"net_doping_per_cm3": [1e+18, 1e+19, 1e+20, 1e+21], "seebeck_coefficient_microvolt_per_K": {"300 K": [-784, -586, -388, -192], "600 K": [-847, -649, -451, -253], "900 K": [-883, -685, -486, -288]}, "seebeck_coefficient_with_scattering_by_density_of_states_microvolt_per_K": {"300 K": [-754, -556, -358, -162], "600 K": [-816, -617, -419, -221], "900 K": [-859, -661, -462, -265]}, "seebeck_coefficient_by_axis_microvolt_per_K": {"best conducting": {"300 K": [-775, -577, -378, -181], "600 K": [-829, -630, -432, -233], "900 K": [-864, -665, -467, -269]}, "second": {"300 K": [-784, -586, -388, -197], "600 K": [-852, -654, -456, -258], "900 K": [-883, -685, -486, -288]}, "third": {"300 K": [-823, -624, -426, -230], "600 K": [-893, -694, -496, -298], "900 K": [-924, -726, -527, -329]}}, "conductivity_over_relaxation_time_1e18_per_ohm_m_s": {"300 K": [0.0049, 0.049, 0.48, 4.7], "600 K": [0.0036, 0.036, 0.36, 3.5], "900 K": [0.0028, 0.028, 0.28, 2.7]}, "conductivity_over_relaxation_time_by_axis_1e18_per_ohm_m_s": {"best conducting": {"300 K": [0.0087, 0.087, 0.87, 8.2], "600 K": [0.0058, 0.058, 0.58, 5.4], "900 K": [0.0041, 0.041, 0.4, 3.8]}, "second": {"300 K": [0.0039, 0.039, 0.39, 3.7], "600 K": [0.003, 0.03, 0.3, 2.9], "900 K": [0.0024, 0.024, 0.23, 2.3]}, "third": {"300 K": [0.0019, 0.02, 0.2, 2.1], "600 K": [0.0021, 0.021, 0.21, 2.1], "900 K": [0.0019, 0.019, 0.19, 1.9]}}, "fermi_level_above_the_conduction_band_bottom_eV": {"300 K": [-0.18, -0.12, -0.06, 0.01], "600 K": [-0.41, -0.29, -0.17, -0.05], "900 K": [-0.66, -0.49, -0.31, -0.12]}, "conductivity_mass_in_electron_masses": {"300 K": [5.8, 5.8, 5.8, 6.0], "600 K": [7.8, 7.8, 7.8, 8.1], "900 K": [10, 10, 10, 10]}, "seebeck_mass_in_electron_masses": {"300 K": [9.5, 9.5, 9.4, 9.0], "600 K": [7.7, 7.7, 7.7, 7.5], "900 K": [6.8, 6.8, 6.8, 6.7]}, "highest_power_factor_over_relaxation_time_1e10_W_per_m_K2_s": {"300 K": 17, "600 K": 22, "900 K": 22}, "doping_at_that_power_factor_per_cm3": {"300 K": 1e+21, "600 K": 1e+21, "900 K": 1e+21}, "seebeck_coefficient_at_that_power_factor_microvolt_per_K": {"300 K": -192, "600 K": -253, "900 K": -288}, "gap_of_these_bands_eV": 5.2}, "structure": {"cell": {"a": 5.267, "b": 4.924, "c": 5.694, "beta": 91.53}, "sites": [["Sc", "4e", 0.2168, 0.0095, 0.3249], ["O", "4e", 0.0784, 0.2278, 0.5948], ["F", "4e", 0.4266, 0.7225, 0.1176]], "relaxed_in": "r²SCAN", "starting_structure": "a calculated one from the Materials Project"}, "ground_state": {"method": "r²SCAN", "program": "dft", "energy_above_hull_meV_per_atom": 70, "magnetic_order": "none"}, "notes_on_the_results": {"notes": ["The electrons are so heavy that they may hop rather than move in bands, which the calculation assumes.", "The bands have a gap of 5.20 eV, against a gap of 5.20 eV without spin–orbit coupling.", "Within 0.3 eV of their bottom, the conduction bands have minima at a point near k = (0.39, 0.18, −0.15) (2 valleys), at a point near k = (0.1, 0, 0.1) (2 valleys, 0.07 eV higher), at the zone-boundary point k = (0.5, 0, 0) (one valley, 0.10 eV higher), at a point near k = (0.33, 0, 0.08) (2 valleys, 0.17 eV higher) and further off at other points. Here k is in the reciprocal axes of the conventional cell. Valleys with a barrier of under 15 meV between them count as one.", "The highest power factor is sought among the dopings of 10¹⁷ to 10²¹ per cm³ that give the coefficient the carriers' own sign, and leave the Fermi level within 0.5 eV of the gap. At 300, 600 and 900 K it is still rising at one of those limits.", "The remaining notes are on the crystal's structure and ground state.", "The crystal lies 70 meV per atom above another structure of this formula, one from the Materials Project in space group P2_1/c too but with its atoms arranged differently."]}, "run_times": {"this_property": ["r²SCAN+SOC single point with band energies, 3 runs (12 atoms, 72 k-points): from 13 s (bands at 61 k-points) to 39 s (bands at 286 k-points) on 16 vCPUs (AMD EPYC), summing to 67 s.", "BoltzTraP2, band interpolation and Boltzmann transport (12 atoms, 15 bands, 385 irreducible k-points): 9 s on 4 vCPUs (AMD EPYC).", "BoltzTraP2, band interpolation and search for valleys (12 atoms, 15 bands, 385 irreducible k-points): 4 s on 4 vCPUs (AMD EPYC).", "Together these used 19 vCPU-minutes."]}}